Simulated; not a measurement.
{"what": "The passage of one Bi atom through monolayer 1H-MoS₂ with one Mo vacancy.", "series": ["Metals through monolayer 1H-MoS₂ with one Mo vacancy (the metal changes)", "Bi through openings in monolayer 1H-MoS₂ (the opening changes)", "Bi through sheets with one metal vacancy (the sheet changes)"], "method": "Plane-wave PAW DFT in our DFT code, with a smooth cutoff about 450 eV, Gaussian smearing of 0.01 eV, a dipole correction and a search for lower electronic states at each minimum and top. Structures, and every value that names no other method, are from r²SCAN+rVV10 on Γ alone, at its own lattice constant. The values of HSE06+rVV10, rev-vdW-DF2, RPBE are single points at those structures, and not their own minima or saddles. HSE06's rVV10 has our DFT code's own fitted damping. RPBE has no dispersion. Each value under energies includes the change that r²SCAN+rVV10 gave on a Γ-centred 3×3 k-mesh. The periodic cell is neutral, with one guest, and the sheet free-standing, with no substrate, metal film or field. Energies are static, with no zero-point or thermal terms, and with collinear spin and no spin–orbit coupling.", "search": "The learned potential PET-MAD-S 1.6 proposed the structures: it dropped the atom on up to ten spots of each face (or of one, where they're alike) and put it at 16 random places in the sheet, all within 2.4 Å of the defect's middle, and relaxed 2 ways through, of which 1 had its minima relaxed in DFT. The minima and tops given here were then relaxed in r²SCAN+rVV10, with every atom free and the cell fixed, the tops by a climbing elastic band. The atom was also dropped into the widest channel in r²SCAN+rVV10 itself. The path is the lowest over all those hops, which may be joined through copies by symmetry. Hops that looked far lower than the highest weren't climbed. No path was tried on which the atom stays behind in place of one of the sheet's, so a lower route may exist.", "lab_check": "The barriers are unchecked, as we found no measured one for a metal's passage through a known opening. Against related measurements, mostly on supported sheets or bulk crystals, r²SCAN+rVV10 missed two of our marks. Taking a top under the free atom's energy plus 0.3 eV as passable, it gave 4 of 5 reported outcomes (3 of them inferred with DFT's help), but not the only one that was blocked, Au at bilayer silica. For K on graphene it gave a binding 46% (0.46 eV) stronger, and a height just over 7% lower, than those on graphite, against marks of 25% and 7%. It met our marks on 6 bond lengths in graphene's holes (1.2% off on average; 4 are EXAFS fits of N-doped carbon powders) and on adatoms' sites and magnetism (5 of 6 right, but not Co's site).", "known_errors": "The search can miss a lower path or minimum. A second one, with other random starts and twice the effort, moved 5 of 58 random cases' barriers by over 0.1 eV: one down by 0.4 eV (53%), and four up by 8 to 14%. Another learned potential led DFT to a barrier over 0.1 eV lower in 2 of 27 (by 4 to 5%), and to such a deeper minimum in 1 of 28 (by 7% of its binding). Cells about twice as large moved 10 barriers by 0.05 eV on average (1.5% of their mean, but 45% of the smallest), and their binding energies by up to 7%, though the cases that depend most on the k-mesh weren't among them. In 4 cases VASP, on the same structures, differed by up to 0.02 eV in the barrier (at most 8%) and up to 0.13 eV in the binding energy (29% of that one).", "definitions": "A minimum counts if the guest has pulled none of the sheet's atoms from its place and lies within 3.2 Å of the defect's axis, or else only where no other was found. A landing is the lowest such one that an atom dropped from that side relaxed into, which can lie within the sheet, or at which the proposed paths stopped at over 2.1 Å from the middle on that side, if the way from there has the same top. A barrier is the path's top over that landing, so it leaves out the energy to get away again afterwards. The binding energy is the free atom's and the empty sheet's, less that of the deepest minimum that counts, which needn't lie on the path. A height is over the sheet's middle plane, as that lies about the atom. The solid metal is rhombohedral Bi.", "empty_sheet": {"cell": "Mo26S54", "unstrained_lattice_constant_A": 3.172, "faces_are_alike": true, "widest_straight_channel_radius_to_the_nuclei_A": 1.92, "cell_moment_muB": {"r²SCAN+rVV10": 0.0, "HSE06+rVV10": 0.0, "rev-vdW-DF2": 0.0, "RPBE": 0.0}, "highest_filled_and_lowest_empty_level_from_the_upper_vacuum_eV": {"r²SCAN+rVV10": [-5.96, -5.46], "HSE06+rVV10": [-6.27, -5.38]}, "about": "This is the lowest form that was found from starts near the plain cut. One whose atoms have hopped to other sites could be lower.", "largest_move_as_the_opening_relaxed_A": 0.09}, "free_atom_moment_muB": {"r²SCAN+rVV10": 3.0, "HSE06+rVV10": 3.0, "rev-vdW-DF2": 3.0, "RPBE": 3.0}, "outcome": "A trap lies on the path, out of which the atom has to climb about 1.9 eV in r²SCAN+rVV10, more than the barrier from above. In r²SCAN+rVV10 the cell's moment is 3 μB at the upper landing and 1 at the top, so the barrier assumes that the spin changes freely on the way. In r²SCAN+rVV10 the opening holds the atom 3.3 eV more tightly than the perfect sheet does, so getting away costs more than passing.", "energies": {"barrier_from_above_eV": {"r²SCAN+rVV10": 1.25, "HSE06+rVV10": 1.02, "rev-vdW-DF2": 1.05, "RPBE": 1.25}, "binding_energy_eV": {"r²SCAN+rVV10": 3.65, "HSE06+rVV10": 4.76, "rev-vdW-DF2": 3.7, "RPBE": 2.55}, "top_over_the_free_atom_eV": {"r²SCAN+rVV10": -1.78, "HSE06+rVV10": -2.68, "rev-vdW-DF2": -1.96, "RPBE": -0.91}, "top_over_the_deepest_minimum_eV": {"r²SCAN+rVV10": 1.86, "HSE06+rVV10": 2.08, "rev-vdW-DF2": 1.75, "RPBE": 1.63}, "deepest_minimum_over_the_solid_metal_eV": {"r²SCAN+rVV10": -1.1}, "top_over_the_solid_metal_eV": {"r²SCAN+rVV10": 0.76}, "deepest_minimum_over_an_adatom_on_the_perfect_sheet_eV": {"r²SCAN+rVV10": -3.32, "HSE06+rVV10": -4.39, "rev-vdW-DF2": -3.3, "RPBE": -2.6}, "top_over_an_adatom_on_the_perfect_sheet_eV": {"r²SCAN+rVV10": -1.46, "HSE06+rVV10": -2.31, "rev-vdW-DF2": -1.56, "RPBE": -0.97}}, "agreement": {"barrier_from_above": "The 4 functionals span 0.23 eV (18% of r²SCAN+rVV10's value), and agree on the sign.", "binding_energy": "The 4 functionals span 2.21 eV (61% of r²SCAN+rVV10's value), and agree on the sign.", "top_over_the_free_atom": "The 4 functionals span 1.77 eV (99% of r²SCAN+rVV10's value), and agree on the sign."}, "landing_from_above": {"height_A": 2.75, "nearest_neighbours_A": {"S": [2.5, 2.5, 2.5]}, "guest_hirshfeld_moment_muB": 0.07, "guest_bader_charge_e": 1.17, "largest_move_of_a_sheet_atom_A": 0.44, "cell_moment_muB": {"r²SCAN+rVV10": 3.0, "HSE06+rVV10": 3.0, "rev-vdW-DF2": 3.0, "RPBE": 3.0}, "highest_filled_and_lowest_empty_level_from_the_upper_vacuum_eV": {"r²SCAN+rVV10": [-5.26, -4.7], "HSE06+rVV10": [-5.57, -4.55]}}, "deepest_minimum": {"height_A": -0.0, "nearest_neighbours_A": {"S": [2.63, 2.63, 2.63, 2.63, 2.69, 2.69], "Mo": [3.25, 3.26, 3.33, 3.33, 3.37, 3.37]}, "guest_hirshfeld_moment_muB": 0.02, "guest_bader_charge_e": 1.31, "largest_move_of_a_sheet_atom_A": 0.21, "cell_moment_muB": {"r²SCAN+rVV10": 1.0, "HSE06+rVV10": 1.0, "rev-vdW-DF2": 1.0, "RPBE": 1.0}, "highest_filled_and_lowest_empty_level_from_the_upper_vacuum_eV": {"r²SCAN+rVV10": [-5.8, -5.51], "HSE06+rVV10": [-6.04, -5.4]}}, "top_of_the_path": {"height_A": 1.51, "nearest_neighbours_A": {"S": [2.53, 2.53, 2.55, 2.67]}, "guest_hirshfeld_moment_muB": 0.03, "guest_bader_charge_e": 1.27, "largest_move_of_a_sheet_atom_A": 1.2, "cell_moment_muB": {"r²SCAN+rVV10": 1.0, "HSE06+rVV10": 1.0, "rev-vdW-DF2": 1.0, "RPBE": 1.0}, "highest_filled_and_lowest_empty_level_from_the_upper_vacuum_eV": {"r²SCAN+rVV10": [-5.43, -5.06], "HSE06+rVV10": [-5.61, -4.92]}, "energy_of_bending_the_sheet_alone_eV": 2.41}, "path": {"about": "From above to below, in r²SCAN+rVV10, without the finer mesh. Energies count from the landing from above, and the images' include the smearing's entropy.", "steps": [{"minimum_eV": 0.0, "height_A": 2.75, "nearest_neighbours_A": {"S": [2.5, 2.5, 2.5]}}, {"hop": "climbed", "top_eV": 1.31, "images_height_A": [2.75, 2.52, 1.51, 0.88, 0.35, -0.0], "images_eV": [0.0, 0.4, 1.31, 0.4, -0.39, -0.61], "images_cell_moment_muB": [3.0, 1.0, 1.0, 1.0, 1.0, 1.0]}, {"minimum_eV": -0.61, "height_A": -0.0, "nearest_neighbours_A": {"S": [2.63, 2.63, 2.63, 2.63, 2.69, 2.69], "Mo": [3.25, 3.26, 3.33, 3.33, 3.37, 3.37]}}, {"hop": "a copy of another by symmetry", "top_eV": 1.31, "images_height_A": [0.0, -0.35, -0.88, -1.51, -2.52, -2.75], "images_eV": [-0.61, -0.39, 0.4, 1.31, 0.4, 0.0], "images_cell_moment_muB": [1.0, 1.0, 1.0, 1.0, 1.0, 3.0]}, {"minimum_eV": 0.0, "height_A": -2.75, "nearest_neighbours_A": {"S": [2.5, 2.5, 2.5]}}], "crosses_this_far_from_the_axis_A": 0.1}, "structures": {"about": "Cartesian positions in Å, from r²SCAN+rVV10, of the guest and of 24 of the sheet's atoms about its way.", "cell": [[14.276, 8.242, 0.0], [-14.276, 8.242, 0.0], [0.0, 0.0, 17.0]], "empty": ["Mo 3.17 -0.05 0.00", "S -3.13 1.81 1.54", "S -3.13 1.81 -1.54", "S 1.66 -0.96 1.57", "S 1.66 -0.96 -1.57", "Mo -1.54 2.77 0.00", "S 0.00 1.92 1.57", "S 0.00 1.92 -1.57", "Mo 1.54 2.77 0.00", "S 3.13 1.81 1.55", "S 3.13 1.81 -1.55", "Mo -1.63 -2.72 0.00", "S 0.00 -3.61 1.55", "S 0.00 -3.61 -1.55", "Mo 1.63 -2.72 0.00", "S 3.20 -3.68 1.55", "S 3.20 -3.68 -1.55", "S -3.20 -3.68 1.55", "S -3.20 -3.68 -1.55", "S -4.79 -0.93 1.55", "S -4.79 -0.93 -1.55", "Mo -3.17 -0.05 0.00", "S -1.66 -0.96 1.57", "S -1.66 -0.96 -1.57"], "landing_from_above": ["Bi 0.00 0.00 2.94", "Mo 3.23 -0.01 0.07", "S -3.20 1.85 1.59", "S -3.12 1.80 -1.51", "S 1.95 -1.13 1.85", "S 1.53 -0.88 -1.29", "Mo -1.60 2.81 0.07", "S 0.00 2.26 1.85", "S 0.00 1.76 -1.29", "Mo 1.60 2.81 0.07", "S 3.20 1.85 1.59", "S 3.12 1.80 -1.51", "Mo -1.63 -2.79 0.07", "S 0.00 -3.70 1.59", "S 0.00 -3.60 -1.51", "Mo 1.63 -2.79 0.07", "S 3.25 -3.75 1.56", "S 3.16 -3.65 -1.56", "S -3.25 -3.75 1.56", "S -3.16 -3.65 -1.56", "S -4.87 -0.94 1.56", "S -4.74 -0.91 -1.56", "Mo -3.23 -0.01 0.07", "S -1.95 -1.13 1.85", "S -1.52 -0.88 -1.29"], "deepest_minimum": ["Bi 0.05 0.03 0.00", "Mo 3.30 -0.02 0.00", "S -3.15 1.82 1.53", "S -3.15 1.82 -1.53", "S 1.82 -1.08 1.60", "S 1.82 -1.08 -1.60", "Mo -1.60 2.92 0.00", "S -0.02 2.12 1.60", "S -0.02 2.12 -1.60", "Mo 1.63 2.87 0.00", "S 3.18 1.83 1.54", "S 3.18 1.83 -1.54", "Mo -1.72 -2.85 0.00", "S 0.00 -3.64 1.53", "S 0.00 -3.64 -1.53", "Mo 1.73 -2.84 0.00", "S 3.27 -3.74 1.57", "S 3.27 -3.74 -1.57", "S -3.27 -3.74 1.57", "S -3.27 -3.74 -1.57", "S -4.87 -0.96 1.57", "S -4.87 -0.96 -1.57", "Mo -3.32 -0.07 0.00", "S -1.83 -1.06 1.59", "S -1.83 -1.06 -1.59"], "top_of_the_path": ["Bi -0.18 -0.11 1.89", "Mo 3.27 -0.03 0.02", "S -3.19 1.91 1.68", "S -3.10 1.72 -1.40", "S 2.11 -1.17 1.79", "S 1.62 -0.99 -1.35", "Mo -1.60 2.89 0.07", "S 0.04 2.41 1.79", "S -0.04 1.90 -1.35", "Mo 1.60 2.85 0.02", "S 3.21 1.85 1.53", "S 3.11 1.80 -1.56", "Mo -1.71 -2.85 0.31", "S 0.06 -3.72 1.67", "S -0.06 -3.55 -1.40", "Mo 1.70 -2.83 0.07", "S 3.32 -3.80 1.54", "S 3.18 -3.69 -1.58", "S -3.37 -3.87 1.65", "S -3.13 -3.59 -1.46", "S -5.04 -0.98 1.65", "S -4.67 -0.92 -1.46", "Mo -3.32 -0.05 0.31", "S -2.37 -1.37 2.22", "S -1.17 -0.68 -0.52"]}, "run_times": ["relaxation with r²SCAN+rVV10 in our DFT code (3 atoms): 6 s on 8 vCPUs (AMD EPYC).", "starting structures, relaxed by the learned potential PET-MAD-S 1.6 (80 atoms): 63 s on 4 vCPUs (AMD EPYC).", "r²SCAN+rVV10 relaxations in our DFT code, with searches for lower electronic states, 25 runs (80 to 81 atoms): 99 to 829 s each on 16 vCPUs (AMD EPYC).", "a search for resting places and paths, by the learned potential PET-MAD-S 1.6 (81 atoms): 281 s on 8 vCPUs (AMD EPYC).", "r²SCAN+rVV10 climbing elastic band in our DFT code, with a search for lower electronic states at its top (81 atoms): 1,089 s on 16 vCPUs (AMD EPYC).", "single points in our DFT code, with searches for lower electronic states, by r²SCAN+rVV10, rev-vdW-DF2, RPBE, 5 runs (1 to 81 atoms): 51 to 1,239 s each on 16 vCPUs (AMD EPYC, Intel Xeon).", "HSE06+rVV10 single point in our DFT code, started from r²SCAN+rVV10's, with searches for lower electronic states, 5 runs (1 to 81 atoms): 17 to 84 s each on one H200.", "single points in our DFT code, with searches for lower electronic states, by r²SCAN+rVV10 (80 atoms): 339 s on 16 vCPUs (AMD EPYC).", "r²SCAN+rVV10 relaxation of the solid metal in our DFT code (2 atoms): 22 s on 8 vCPUs (AMD EPYC)."]}